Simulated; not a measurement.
{"formula": "Na3Eu2(BO3)3", "space_group": "Amm2", "property": "refractive index and optical absorption", "method": {"name": "r²SCAN by independent particles, moved to HSE06's gap, without excitons, local fields, phonons or spin–orbit coupling", "program": "dft", "known_error": "We have no test on magnets, and in our tests on 54 other crystals with direct gaps over 1.2 eV, it missed the refractive index measured below the gap by 3% on average."}, "notes": ["Spin–orbit coupling, which is left out, splits a partly filled f shell, and may change the gap and this spectrum markedly.", "The onsets share the error of HSE06's gap. We have no test on trivalent europium, whose empty 4f level may set the gap, and in our tests on three chalcogenides of divalent europium, whose gaps start from 4f levels, HSE06 was 1 to 1.5 eV narrower than the measured gap.", "The remaining notes are on the crystal's structure and ground state.", "r²SCAN puts Eu's filled 4f levels too high, which narrows the gap of a compound of divalent Eu or closes it, and its volume can be 5% too small. It also binds trivalent Eu too weakly, by about 0.6 eV for each Eu atom beyond its usual error, in our test against measurement.", "Beside the open 4f shell of trivalent Ce, Eu or Yb, the gap in r²SCAN usually opens at the 4f levels, and was 4 to 8 times too narrow in our tests on five oxides.", "r²SCAN can choose the wrong magnetic order, or give one to a crystal that really has none."], "caution": "Some of these results are doubtful; see the notes after them.", "structure": {"cell": {"a": 5.082, "b": 11.115, "c": 6.96}, "sites": [["Na", "2a", 0, 0, 0], ["Na", "2a", 0, 0, 0.4311], ["Na", "2b", 0.5, 0, 0.6833], ["Eu", "4e", 0.5, 0.2134, 0.3188], ["B", "2b", 0.5, 0, 0.0977], ["B", "4d", 0, 0.2207, 0.6407], ["O", "2b", 0.5, 0, 0.2965], ["O", "4d", 0, 0.1671, 0.2206], ["O", "4e", 0.5, 0.1067, 0.9998], ["O", "8f", 0.2357, 0.1623, 0.608]], "relaxed_in": "r²SCAN", "starting_structure": "a guess, made by putting other elements into another crystal's structure, and relaxing or resizing it with learned potentials"}, "values": {"refractive_index_at_long_wavelengths": 1.75, "electronic_permittivity": 3.05, "refractive_index_at_589_nm": 1.8, "refractive_index_at_589_nm_by_polarisation": {"along a": 1.9, "along b": 1.74, "along c": 1.77}, "birefringence_at_long_wavelengths": 0.099, "birefringence_at_589_nm": 0.16, "abbe_number": 14, "onset_of_direct_absorption_at_1_per_μm_eV": 3.14, "onset_above_band_gap_eV": 0.09, "onset_of_direct_absorption_at_10_per_μm_eV": 3.46, "direct_absorption_at_589_nm_per_μm": 0, "efficiency_of_an_ideal_solar_cell_0.5_μm_thick_by_direct_absorption_percent": 3.0}, "ground_state": {"method": "r²SCAN", "program": "dft", "energy_above_hull_meV_per_atom": 15, "magnetic_order": "antiferromagnetic", "kind_of_order_is_decided_in_this_method": false}, "notes_on_the_results": {"notes": ["Every transition is moved up by 2.71 eV, which makes the least direct gap 3.14 eV, as in HSE06. The band gap in HSE06 is 3.06 eV, and without phonons nothing is absorbed between the two.", "The transition across r²SCAN's least direct gap is forbidden or nearly so: its Kane energy 2|p|²/m is under 0.01 eV. No transition at that point up to 3.0 eV higher has a mean Kane energy of 1 eV.", "Some polarisation reaches 1 per μm at 3.14 eV, and at 3.41 eV all of them do, a spread of 0.27 eV. By axis, it is first reached at 3.14 eV along a, 3.41 eV along b and 3.17 eV along c.", "Up to 10 eV, the mean ε₂, smoothed by 0.1 eV, has peaks of 1.9 at 3.5 eV and 1.3 at 4.1 eV.", "Sunlight (AM1.5G) offers 1.6 mA/cm² above the band gap of 3.06 eV, of which a film 500 nm thick on a mirror, with no reflection at its front, absorbs 1.2 by direct transitions. With only the radiative loss of a perfect absorber with that gap, a film's efficiency would be 3.0%. That is as uncertain as the absorption near the edge.", "The shift exceeds the gap that it corrects, so the strength of the absorption near the edge is uncertain. Where that absorption is strong, the index is uncertain too, even at long wavelengths. In a magnet one shift for all transitions is crude, and those within an ion's own shell, which colour many such crystals, are missing. Local fields, which are strong in a molecule or a molecular ion, would lower the index most along its bonds, and can halve the birefringence. r²SCAN misplaces the f levels of Eu, so the transitions from or to them are unreliable.", "The remaining notes are on the crystal's structure and ground state.", "Its Eu has a moment of about 6 μB, which marks it as trivalent, or nearly so. The real trivalent ion has no moment in its ground state, since its orbital moment, which is left out here, cancels its spin. r²SCAN also puts its one empty majority-spin 4f level at or just above the Fermi level, which closes any real gap or makes it far too narrow.", "The magnetic order is undecided, since the states that were compared may fill their orbitals differently."]}, "run_times": {"this_property": ["HSE06 single point with band energies (34 atoms, 16 k-points, bands at 5 k-points, spin-polarised): 2.0 min on 16 vCPUs (Intel Xeon).", "r²SCAN single point with independent-particle optics (34 atoms, 96 k-points, 262 bands, k·p interpolation between the k-points, spin-polarised): 2.8 min on 16 vCPUs (Intel Xeon).", "r²SCAN single point with independent-particle optics (34 atoms, 96 k-points, 1 k-point for the optics, 87 empty bands, spin-polarised): 2.8 min on 16 vCPUs (Intel Xeon).", "Together these used 2.0 vCPU-hours."]}}